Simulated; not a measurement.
{"formula": "ScMgSn3", "space_group": "Pbcm", "property": "Mössbauer parameters", "of": {"nucleus": "119Sn"}, "method": {"name": "r²SCAN", "program": "dft", "known_error": "In our tests its isomer shifts missed 27 measured ones by 0.12 mm/s on average, and its splittings were typically a quarter off, and too large for tin(II)."}, "notes": ["The parameters are for atoms at rest. Velocities are for the γ ray of 23.87 keV. The splitting has the sign of eQVzz, for the excited level's tabulated quadrupole moment Q of −132 mb (Stone, IAEA, INDC(NDS)-0833, 2021). A site's number counts its element's sites in the structure's order.", "The isomer shift is against CaSnO₃ or SnO₂, from the density at the nucleus by a straight line that is fitted to the measured shifts of 27 sites. How well it ranks similar crystals hasn't been tested.", "Spin–orbit coupling is left out, which can move the gradients at and beside Sn. In our tests it moved some heavy elements' by next to nothing, and Bi's in Bi₂Se₃ by over half.", "The remaining notes are on the crystal's structure and ground state.", "r²SCAN puts grey tin, the reference for Sn, about 0.1 eV per atom too far below white tin, the metal (against the real difference in Mehl et al., arXiv:2010.07168). So a metal's formation energy can be about 0.1 eV too high for each Sn atom, as our fit to measured intermetallics also finds, with a wide scatter. That changes its energy above the hull only where elemental Sn is a competing phase."], "values": {"sites": {"Sn1": {"isomer_shift_mm_per_s": 2.25, "quadrupole_splitting_mm_per_s": 0.53, "Vzz_1e21_V_per_m2": -6.28, "asymmetry": 0.38, "Vzz_axis": "along a"}, "Sn2": {"isomer_shift_mm_per_s": 2.15, "quadrupole_splitting_mm_per_s": -1.88, "Vzz_1e21_V_per_m2": 22.7, "asymmetry": 0.07, "Vzz_axis": "at 27° to its shortest bond (to Sn)"}, "Sn3": {"isomer_shift_mm_per_s": 2.33, "quadrupole_splitting_mm_per_s": 1.13, "Vzz_1e21_V_per_m2": -13.6, "asymmetry": 0.18, "Vzz_axis": "towards a neighbouring Sc"}}, "mean_isomer_shift_mm_per_s": 2.24}, "structure": {"cell": {"a": 12.77, "b": 5.999, "c": 6.176}, "sites": [["Sc", "4d", 0.1855, 0.0054, 0.25], ["Mg", "4c", 0.3851, 0.25, 0], ["Sn", "4c", 0.9995, 0.25, 0], ["Sn", "4d", 0.2233, 0.5049, 0.25], ["Sn", "4d", 0.4112, 0.7992, 0.25]], "relaxed_in": "r²SCAN", "starting_structure": "a calculated one from the Alexandria database"}, "ground_state": {"method": "r²SCAN", "program": "dft", "energy_above_hull_meV_per_atom": 69, "magnetic_order": "none"}, "notes_on_the_results": {"notes": ["At Sn1, a coarser mesh of k-points changes the quadrupole splitting by 0.04 mm/s.", "By Löwdin's projections, Sn1's valence shell holds 1.49 s and 2.69 p electrons, of which the p orbital along the axis of Vzz holds 1.00 electrons, and the two across it 0.85 each on average; Sn2's valence shell holds 1.56 s and 3.14 p electrons, of which the p orbital along the axis of Vzz holds 0.83 electrons, and the two across it 1.15 each on average; Sn3's valence shell holds 1.64 s and 3.08 p electrons, of which the p orbital along the axis of Vzz holds 1.20 electrons, and the two across it 0.94 each on average. These counts move charge from anions to cations, so they compare only between sites with like neighbours, and to about 0.03 electron. In our tests such counts followed large changes of a gradient, but not always those of about 10%. In a few test crystals an s electron was worth about +3.6 mm/s of shift, and a p electron −0.4."]}, "run_times": {"this_property": ["r²SCAN single point with electric field gradients, 2 runs (20 atoms): 24 s (196 k-points) and 65 s (432 k-points) on 16 vCPUs (Intel Xeon).", "r²SCAN single point (20 atoms, 196 k-points): 30 s on 16 vCPUs (Intel Xeon).", "Together these used 32 vCPU-minutes."]}}